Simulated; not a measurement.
{"formula": "Sr3(PO4)2", "space_group": "R-3m", "property": "relaxed structure and ground state", "method": {"name": "revPBE+D3", "program": "dft", "in_general": "The crystal is relaxed with density functional theory in a plane-wave PAW code, using revPBE+D3, with spin. That is revPBE, a GGA functional, with the D3(BJ) correction for dispersion forces. DFT starts from a learned potential's guess (PET-MAD or PET-OMat) where that lies near the starting structure, and from the starting structure too where the guess goes far. A few collinear magnetic orders are tried wherever a moment survives, and the relaxation keeps the starting symmetry unless such an order lowers it. All this is at 0 K, for perfectly ordered crystals, without zero-point energy, spin–orbit coupling or a Hubbard U."}, "values": {"volume_Å3_per_atom": 12.91, "density_g_per_cm3": 4.48, "formation_energy_eV_per_atom": -2.917, "band_gap_eV": 5.74, "least_direct_gap_eV": 5.92, "magnetic_order": "none"}, "structure": {"cell": {"a": 5.412, "c": 19.849}, "sites": [["Sr", "3a", 0, 0, 0], ["Sr", "6c", 0, 0, 0.2068], ["P", "6c", 0, 0, 0.4066], ["O", "6c", 0, 0, 0.3288], ["O", "18h", 0.1568, 0.8432, 0.5667]], "relaxed_in": "revPBE+D3", "starting_structure": "a measured one from the Crystallography Open Database", "before_relaxation": {"space_group": "R-3m", "cell": {"a": 5.388, "c": 19.786}, "sites": [["Sr", "3a", 0, 0, 0], ["Sr", "6c", 0, 0, 0.2067], ["P", "6c", 0, 0, 0.4065], ["O", "6c", 0, 0, 0.3284], ["O", "18h", 0.1562, 0.8438, 0.5669]]}}, "measured": ["Measured at 300 K: a = 5.388 Å and c = 19.786 Å (Ji et al., The Journal of Physical Chemistry C, 2015; COD 1529463). The relaxed volume is 1.2% larger. In the measured cell, the relaxed fractional coordinates put every atom within 0.01 Å of its measured place."], "notes_on_the_results": {"notes": ["Relaxed Sr₃(PO₄)₂: space group R-3m, 13 atoms in the primitive cell, 12.91 Å³ per atom, 4.48 g/cm³", "Neighbours: Sr1 has 12 O (6 at 2.58 and 6 at 3.13 Å). Sr2 has 10 O (1 at 2.42, 3 at 2.69 and 6 at 2.76 Å). P has 4 O (1 at 1.54 and 3 at 1.56 Å). O1 has 1 P at 1.54 Å and 4 Sr (1 at 2.42 and 3 at 3.13 Å). O2 has 1 P at 1.56 Å and 4 Sr (1 at 2.58, 1 at 2.69 and 2 at 2.76 Å). The shortest Sr–P distance is 3.30 Å and Sr–Sr 3.51 Å.", "Formation energy: −2.917 eV per atom, from fcc Sr (space group Fm-3m), black P (space group Cmce; measured enthalpies usually start from red P or else from white P, which lies higher) and O₂ molecules.", "Magnetism: no moments survive from a start with parallel spins.", "Band gap (revPBE+D3): 5.74 eV, indirect, from the zone-boundary point k = (0, 0, 1.5) to Γ. The least direct gap is 5.92 eV, at Γ. Here k is in the reciprocal axes of the conventional cell."]}, "run_times": {"this_calculation": ["revPBE+D3 single point, 2 runs (13 atoms): 6 s (108 k-points, spin-polarised) and 6 s (245 k-points) on 4 vCPUs (AMD EPYC).", "revPBE+D3 relaxation (13 atoms, 108 k-points, 6 steps): 7 s on 4 vCPUs (AMD EPYC).", "revPBE+D3 single point with band energies, 2 runs (13 atoms, 108 k-points): 6 s (bands at 17 k-points) and 7 s (bands at 51 k-points) on 4 vCPUs (AMD EPYC).", "s-dftd3, D3 dispersion energies at several volumes (13 atoms): 2 s on 4 vCPUs (AMD EPYC).", "Together these used 2.3 vCPU-minutes."]}}